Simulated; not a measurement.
{"formula": "RbCoF3", "space_group": "Pm-3m", "property": "the electronic permittivity and Born charges in a chosen functional, on the same structure", "method": {"name": "the electrons' response, starting from the crystal as relaxed in r²SCAN+U (U = 2.3 eV on Co)", "program": "our DFT code", "settings": {"functional": "hse06"}, "run_in": "HSE06", "as_run": ["Our DFT code calculated the response to a field by perturbation theory in HSE06, on the structure from r²SCAN+U, in its magnetic order and averaged over that order's domains."], "by_quantity": ["birefringence: HSE06, on the structure from r²SCAN+U, of the electrons alone, at long wavelengths; in size", "electronic permittivity: HSE06, on the structure from r²SCAN+U", "refractive index: HSE06, on the structure from r²SCAN+U, of the electrons alone, at long wavelengths"], "in_general": "Perturbation theory in the chosen functional, with no U, gives the electrons' response to a uniform field, with local fields and exchange and correlation. The structure and magnetic order stay the ground state's, so a difference between functionals is the electrons' alone. Against about 20 crystals' measurements, the mean permittivity in PBEsol was typically 10% high, in r²SCAN 4% high and in HSE06 2% off, more at narrow gaps. Our DFT code, or in a repeat VASP, gives the permittivity and the Born charges, and our own scripts impose the crystal's symmetry and the charges' sum rule, and take square roots for the indices."}, "values": {"electronic_permittivity_in_HSE06": 2.36, "refractive_index_in_HSE06": 1.538, "birefringence_in_HSE06": 0}, "structure": {"cell": {"a": 4.123}, "sites": [["Rb", "1a", 0, 0, 0], ["Co", "1b", 0.5, 0.5, 0.5], ["F", "3c", 0, 0.5, 0.5]], "relaxed_in": "r²SCAN+U (U = 2.3 eV on Co)", "starting_structure": "a calculated one from the Materials Cloud three-dimensional crystals database, as copied in the data set Massive Atomic Diversity"}, "notes_on_the_results": {"notes": ["Our DFT code calculated the response to a field by perturbation theory in HSE06, on the structure from r²SCAN+U, in its magnetic order and averaged over that order's domains.", "Electronic permittivity ε∞, with the ions held: 2.36. Well below the gap and above the vibrations, the mean gives a refractive index of 1.538.", "Born charges in e, as means over directions: Rb +1.27, Co +2.31, F −1.19 (principal values −1.76, −0.91 and −0.91)."]}, "run_times": {"this_calculation": ["Our DFT code, HSE06 single point (10 atoms, 16 k-points, spin-polarised): 21 s on 16 vCPUs (Intel Xeon).", "Our DFT code, HSE06 DFPT permittivity and Born charges with their ground state (10 atoms, 16 k-points, spin-polarised): 64 s on 16 vCPUs (Intel Xeon).", "Together these used 23 vCPU-minutes."]}}